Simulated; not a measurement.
{"series": "Interstitials in monolayer ZrNCl", "what_changes": "what is put in", "about": "These values are gathered from the members' own records, and the series may have further members that aren't given here. A pair of members is compared in the methods that have both. The methods disagree on it if two put it in opposite orders, each by more than any stated margin, and it's otherwise too close to tell if one is within that margin. Signs are counted likewise. A percentage is null where the mean size is within the margin. Agreement between methods doesn't show that they're right.", "quantities": [{"quantity": "the neutral defect's formation energy, with every element from its own phase, in eV", "methods_and_checks": ["Plane-wave DFT, of single defects or pairs in free-standing monolayers, in cells of 72 to 252 sites at Γ, with no spin–orbit coupling. Each charge's lowest shape and spin was searched for, and charged cells are corrected to a lone defect. HSE06, r²SCAN+rVV10 and rev-vdW-DF2 are relaxed on their own lattices. The screened hybrid, whose exact exchange follows the sheet's screening, is a single point on HSE06's structure. X_Y is X on a site of Y, v a vacancy, ad an adatom and i an interstitial. The levels missed their lab check, by about 15% of the gap against 12 that were measured on substrates, and ordered those no better than chance. HSE06's type of doping was right in 24 of 26 cases. No formation energy was checked against a measurement."], "members": [{"member": "N_i", "HSE06": 3.82, "r²SCAN+rVV10": 3.51, "rev-vdW-DF2": 3.39}, {"member": "Cl_i", "note": "At the charge 0 the same atoms were 3.5 eV lower as another defect, in HSE06, which isn't counted.", "HSE06": 4.77, "r²SCAN+rVV10": 4.5, "rev-vdW-DF2": 4.22}, {"member": "Zr_i", "note": "At the charge 0 the same atoms were 1.1 eV lower as another defect, in HSE06, which isn't counted.", "HSE06": 3.83, "r²SCAN+rVV10": 3.75, "rev-vdW-DF2": 3.32}], "agreement": {"margin": 0.1, "all methods": {"on_each_member's_sign": {"agree": 3, "disagree": 0}, "on_each_pair's_order": {"agree": 2, "disagree": 0, "too_close_to_tell": 1}}, "r²SCAN+rVV10 against HSE06": {"on_each_member's_sign": {"agree": 3, "disagree": 0}, "on_each_pair's_order": {"agree": 2, "disagree": 0, "too_close_to_tell": 1}, "mean_difference": -0.22, "mean_absolute_difference_as_percent_of_the_mean_size": 5.3, "mean_absolute_difference_in_changes_between_members_as_percent_of_their_mean_size": 24.2}, "rev-vdW-DF2 against HSE06": {"on_each_member's_sign": {"agree": 3, "disagree": 0}, "on_each_pair's_order": {"agree": 2, "disagree": 0, "too_close_to_tell": 1}, "mean_difference": -0.497, "mean_absolute_difference_as_percent_of_the_mean_size": 12.0, "mean_absolute_difference_in_changes_between_members_as_percent_of_their_mean_size": 12.6}}}, {"quantity": "the (+1/0) level, in eV above the middle of each method's own gap", "methods_and_checks": ["Plane-wave DFT, of single defects or pairs in free-standing monolayers, in cells of 72 to 252 sites at Γ, with no spin–orbit coupling. Each charge's lowest shape and spin was searched for, and charged cells are corrected to a lone defect. HSE06, r²SCAN+rVV10 and rev-vdW-DF2 are relaxed on their own lattices. The screened hybrid, whose exact exchange follows the sheet's screening, is a single point on HSE06's structure. X_Y is X on a site of Y, v a vacancy, ad an adatom and i an interstitial. The levels missed their lab check, by about 15% of the gap against 12 that were measured on substrates, and ordered those no better than chance. HSE06's type of doping was right in 24 of 26 cases. No formation energy was checked against a measurement."], "members": [{"member": "N_i", "note": "HSE06's gap is 2.89 eV. In HSE06 the charge 0 is never the lowest (negative U).", "HSE06": 0.06, "r²SCAN+rVV10": -0.24, "rev-vdW-DF2": -0.24}, {"member": "Cl_i", "note": "HSE06's gap is 2.89 eV. At the charge +1 the same atoms were 0.7 eV lower as another defect, in HSE06, which isn't counted. At the charge 0 the same atoms were 3.5 eV lower as another defect, in HSE06, which isn't counted. This interstitial is highly metastable, and pushes one of the host's atoms off its site at only some charges. Each form is the lowest that stayed inside the sheet, so its levels and its stable and mid-gap charges may join different centres, and depend on which forms count."}, {"member": "Zr_i", "note": "HSE06's gap is 2.89 eV. At the charge 0 the same atoms were 1.1 eV lower as another defect, in HSE06, which isn't counted.", "HSE06": 0.47, "screened hybrid": 0.53, "r²SCAN+rVV10": 0.54, "rev-vdW-DF2": 0.38}]}, {"quantity": "the (0/-1) level, in eV above the middle of each method's own gap", "methods_and_checks": ["Plane-wave DFT, of single defects or pairs in free-standing monolayers, in cells of 72 to 252 sites at Γ, with no spin–orbit coupling. Each charge's lowest shape and spin was searched for, and charged cells are corrected to a lone defect. HSE06, r²SCAN+rVV10 and rev-vdW-DF2 are relaxed on their own lattices. The screened hybrid, whose exact exchange follows the sheet's screening, is a single point on HSE06's structure. X_Y is X on a site of Y, v a vacancy, ad an adatom and i an interstitial. The levels missed their lab check, by about 15% of the gap against 12 that were measured on substrates, and ordered those no better than chance. HSE06's type of doping was right in 24 of 26 cases. No formation energy was checked against a measurement."], "members": [{"member": "N_i", "note": "HSE06's gap is 2.89 eV. In HSE06 the charge 0 is never the lowest (negative U).", "HSE06": 0.06, "screened hybrid": 0.08, "r²SCAN+rVV10": -0.03, "rev-vdW-DF2": -0.06}, {"member": "Cl_i", "note": "HSE06's gap is 2.89 eV. At the charge 0 the same atoms were 3.5 eV lower as another defect, in HSE06, which isn't counted. This interstitial is highly metastable, and pushes one of the host's atoms off its site at only some charges. Each form is the lowest that stayed inside the sheet, so its levels and its stable and mid-gap charges may join different centres, and depend on which forms count.", "HSE06": 1.19, "screened hybrid": 1.05, "r²SCAN+rVV10": 0.92, "rev-vdW-DF2": 0.96}, {"member": "Zr_i", "note": "No such level was found in or near the gap."}], "agreement": {"margin": 0.1, "all methods": {"on_each_member's_sign": {"agree": 1, "disagree": 0, "too_close_to_tell": 1}, "on_each_pair's_order": {"agree": 1, "disagree": 0}}, "screened hybrid against HSE06": {"on_each_member's_sign": {"agree": 1, "disagree": 0, "too_close_to_tell": 1}, "on_each_pair's_order": {"agree": 1, "disagree": 0}, "mean_difference": -0.06, "mean_absolute_difference_as_percent_of_the_mean_size": 12.8, "mean_absolute_difference_in_changes_between_members_as_percent_of_their_mean_size": 14.2}, "r²SCAN+rVV10 against HSE06": {"on_each_member's_sign": {"agree": 1, "disagree": 0, "too_close_to_tell": 1}, "on_each_pair's_order": {"agree": 1, "disagree": 0}, "mean_difference": -0.18, "mean_absolute_difference_as_percent_of_the_mean_size": 28.8, "mean_absolute_difference_in_changes_between_members_as_percent_of_their_mean_size": 15.9}, "rev-vdW-DF2 against HSE06": {"on_each_member's_sign": {"agree": 1, "disagree": 0, "too_close_to_tell": 1}, "on_each_pair's_order": {"agree": 1, "disagree": 0}, "mean_difference": -0.175, "mean_absolute_difference_as_percent_of_the_mean_size": 28.0, "mean_absolute_difference_in_changes_between_members_as_percent_of_their_mean_size": 9.7}}}]}